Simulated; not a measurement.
{"formula": "Tl2Cu3PdF12", "space_group": "C2", "property": "magnetic ordering temperature, exchange couplings and magnons", "method": {"name": "r²SCAN+U (U = 3 eV on Cu) fit to collinear orders' energies, with a classical Monte Carlo", "program": "The DFT code and UppASD 6.0.2", "known_error": "Our tests had too few crystals with such spins to give its error."}, "notes": ["These values belong to the calculated collinear order, which may well not be the real one, and another order would have others.", "The couplings are from the energies of collinear orders, with the relaxed crystal held. 15 runs were made, in cells of up to 72 atoms. The k-meshes have 9 to 18 points.", "The Curie–Weiss temperature is much rougher than an ordering temperature, and can have the wrong sign where couplings compete.", "With the same couplings, quantum spins S would have mean-field and Curie–Weiss temperatures (S + 1)/S times as large as these classical ones.", "With a U the couplings and magnons may still be too strong. Classical spins order too low, which can hide that in the temperature.", "An element's sites are numbered as they come in the structure.", "The values leave out spin–orbit coupling.", "The remaining notes are on the crystal's structure and ground state.", "The crystal's structure is within 0.1 Å of space group C2/m.", "In our tests on five chlorides and bromides, the gap in r²SCAN with a U was up to 1.5 eV too narrow. We have tested no fluoride, whose gap may be several eV too narrow.", "r²SCAN+U can choose the wrong magnetic order, or give one to a crystal that really has none.", "Where Cu is beyond divalent, the gap and the moments can be false: r²SCAN with a U gave both to LaCuO₃, whose films are paramagnetic metals (Wang et al., arXiv:2504.07369, 2025)."], "caution": "Some of these results are doubtful; see the notes after them.", "structure": {"cell": {"a": 12.101, "b": 7.1, "c": 7.751, "beta": 121.89}, "sites": [["Tl", "4c", 0.1383, 0, 0.3049], ["Cu", "2a", 0, 0.501, 0], ["Cu", "4c", 0.2497, 0.2521, 0.0003], ["Pd", "2b", 0, 0.5018, 0.5], ["F", "4c", 0.0734, 0.5019, 0.3328], ["F", "4c", 0.1243, 0.6954, 0.0678], ["F", "4c", 0.1247, 0.3055, 0.0721], ["F", "4c", 0.1253, 0.3113, 0.6621], ["F", "4c", 0.1251, 0.6923, 0.6617], ["F", "4c", 0.1829, 0.0017, 0.9542]], "relaxed_in": "r²SCAN+U (U = 3 eV on Cu)", "starting_structure": "a calculated one from the Alexandria database"}, "values": {"neel_temperature_K": null}, "ground_state": {"method": "r²SCAN+U", "program": "dft", "energy_above_hull_meV_per_atom": 28, "magnetic_order": "antiferromagnetic"}, "notes_on_the_results": {"notes": ["Without a U, this fit gave KCuF₃ five times its measured temperature, so with spins on Cu none of the figures below is given as a value.", "They are fitted to E = −Σ J e·e over pairs of unit vectors, so a positive J favours parallel spins. There are 8 couplings, out to 6.9 Å, which take in those of longer bonds. Of the couplings, 2 are too small to tell from none, and taken as none. The fit has no separate term for one bond within that reach, at 6.87 Å, so its coupling is either missing or taken in by others. The fit misses the energies by 0.07 meV per spin, where those energies span 19 meV per spin. The spins are Cu1 1.0 and Cu2 1.0 μB, by the orders' net moments.", "The chief couplings in meV, each with the first atom's number of such neighbours and how their spins lie: Cu1–Cu2 −5.61 (2 at 3.50 Å, parallel), −6.96 (2 at 3.52 Å, opposed), −0.30 (2 at 6.12 Å, parallel), −0.26 (2 at 6.12 Å, opposed); Cu2–Cu2 −7.29 (2 at 3.55 Å, opposed), −0.26 (1 at 6.06 Å, parallel).", "All of one atom's couplings add up to: Cu1 +2.62, Cu2 +15.6 meV. In such a sum each counts as positive where it favours this order. In the model, parallel spins lie 19 meV per spin above this order, with the structure held.", "Cooled in UppASD, the model ends in a spiral or canted state, 1.3 meV per spin below this order. That gain is 18.6% of the cooled state's energy. In that state the Cu1–Cu2 pairs at 3.50 Å that are parallel in this order have a mean cosine of −0.28, and the Cu1–Cu2 pairs at 3.52 Å that are opposed in this order have a mean cosine of −0.57.", "In a classical Monte Carlo (UppASD) the cooled state orders at 5.5 K, against 57 K in mean field. That state isn't the collinear order that was calculated. In one direction its order has next to no stiffness, since its layers or chains are hardly coupled or since couplings cancel, and a lone layer or chain of such spins never quite orders. So the Monte Carlo's figure is only an estimate: the temperature at which the order spreads across the finite sample that was simulated, or across one of its layers. Whether and where the real crystal orders would depend on its anisotropy and on quantum fluctuations, which are left out. The Curie–Weiss temperature is −106 K for these classical spins.", "The remaining notes are on the crystal's structure and ground state.", "The crystal's relaxation began in space group R-3m with 18 atoms in the primitive cell, and didn't keep that symmetry."]}, "run_times": {"this_property": ["r²SCAN+U single point, 15 runs (spin-polarised): from 15 s (36 atoms, 18 k-points) to 2.9 min (72 atoms, 12 k-points) on 16 vCPUs, summing to 16 min.", "UppASD, classical Heisenberg Monte Carlo temperature scan with the model's ground state (6 spins and 22 couplings per cell, supercells of some thousands of spins): 39 s on 16 vCPUs (Intel Xeon).", "Together these used 4.6 vCPU-hours."]}}